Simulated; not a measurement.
{"material": "amorphous Sc₀.₈Y₀.₂O₁.₅ on InGaAs₂", "family": "amorphous insulators on silicon, germanium and other cubic channels", "design": {"channel": "InGaAs2", "host": "Sc", "guest": "Y", "share": 0.2, "nitrogen": 0}, "what": "one periodic stack of amorphous Sc₀.₈Y₀.₂O₁.₅ and InGaAs₂(001), with two interfaces", "formula": "Ga24In24Sc48Y12As40O102", "method": "A stack is periodic, with two abrupt interfaces on InGaAs₂(001), and has no native oxide, interlayer, hydrogen or fixed charge. Both of the channel's faces end in Ga and In. The insulator has just enough extra anions to take the electrons of the faces' cut bonds. The channel is an unstrained, ordered cell of eight atoms, and not a random alloy. The insulator was melted and quenched between the faces by the learned potential PET-MAD, with every mass set to 25 u, under restraints that keep the channel whole, its back bonds free of anions, the anions apart and the film unpolarised. Then r²SCAN relaxed it for up to about eight steps at one k-point, with the channel's inner planes held, and lined up the two sides by the potentials at their atoms. The insulator's edges are medians over 6 cells of the glass alone, which PET-MAD quenched and r²SCAN relaxed. They are from PBE0 with 1/ε∞ of exact exchange, in one snapshot of PET-MAD's zero-point and 300 K vibrations. The channel's edges are HSE06's at r²SCAN's lattice, with the valence edge raised as spin–orbit coupling raises r²SCAN's. The code is our DFT code, but for the channel's lattice and spin–orbit shift and the glass's ε∞, which are VASP's.", "check_against_measurements": {"summary": "This method failed its check, against internal photoemission from one group on 12 channels and photoemission from seven groups on silicon. Between channels, a change in the insulator's conduction edge over the channel's valence edge was 0.68 eV off (root mean square), where 0.5 was allowed and predicting no change gives 0.70. A change of insulator was 0.69 eV off for electrons, against 0.64, and 0.87 for holes, against 0.92. Without silica, both were about twice as far off as predicting no change. Against internal photoemission, the conduction edges of insulators other than silica lay 0.5 eV too low on silicon, on average, and 0.5 eV too high on germanium. Barriers for holes were 0.7 eV too high on average, and Al₂O₃'s and HfO₂'s on silicon 0.9 to 2.3 eV too high. Nine of the alloy channels weren't compared, SiGe among them. The channel's gap, which the barrier for electrons subtracts, is unchecked, as are the density, the permittivity and the bonds.", "properties": {}}, "caveats": ["The potential feels no long-range field, and it sets where the ions near the interface end up, and so the interface's dipole. Melting eight pairs again in r²SCAN moved their mean barriers by up to 0.7 eV, and the standard errors leave that out.", "A stack has a gap if r²SCAN gives it over 0.3 eV at its one k-point. The others are averaged in, and the mean is unsound if they are the majority.", "By our own rule, a cell is partly crystallised if its cations' strongest Bragg peak is over half a perfect crystal's. Glassy ones have 0.15 to 0.4 of it, and some lie between.", "The hybrid's gaps of these glasses can miss those of real films by about 2 eV either way. Silica's is 9.9 eV against a measured 8.9 (Afanas'ev and Stesmans, 2000)."], "this_stack": {"electron_barrier_ev": 2.849, "hole_barrier_ev": 2.586, "r2scan_gap_at_one_k_point_ev": 1.446}, "mean_of_all_stacks": {"electron_barrier_ev": 2.884, "hole_barrier_ev": 2.551, "percent_with_a_gap": 100.0}, "partly_crystallised": false, "strongest_bragg_peak_of_the_cations": 0.274, "mean_atom_of_the_channel_faces": {"bonds_to_insulator_anions": 2.0, "bonds_to_insulator_cations": 0.188, "bonds_along_the_face": 0.0, "share_with_under_four_bonds": 0.062}, "largest_force_left_ev_angstrom": 0.063, "quench_ps": 13.8, "structure_from_learned_potential": {"lattice_angstrom": [[11.782, 0.0, 0.0], [0.0, 11.782, 0.0], [0.0, 0.0, 32.53]], "sites_fractional": [["Ga", 0.0031, 0.9761, 0.444], ["In", 0.2749, 0.3033, 0.4613], ["Ga", 0.9876, 0.5295, 0.4447], ["In", 0.2156, 0.7048, 0.4616], ["Ga", 0.5101, 0.0236, 0.4614], ["In", 0.7373, 0.2254, 0.4514], ["Ga", 0.5049, 0.4773, 0.4448], ["In", 0.7641, 0.7831, 0.474], ["As", 0.1175, 0.3874, 0.4097], ["As", 0.3806, 0.1391, 0.4148], ["As", 0.129, 0.8552, 0.4058], ["As", 0.3843, 0.6256, 0.4123], ["As", 0.625, 0.362, 0.4022], ["As", 0.8931, 0.1236, 0.4076], ["As", 0.6161, 0.8785, 0.418], ["As", 0.8663, 0.6559, 0.4073], ["Ga", 0.0056, 0.2558, 0.363], ["In", 0.2552, 0.0048, 0.3647], ["Ga", 0.9986, 0.7501, 0.3607], ["In", 0.2539, 0.5041, 0.3623], ["Ga", 0.4947, 0.2447, 0.3617], ["In", 0.7468, 0.9953, 0.3649], ["Ga", 0.5022, 0.7558, 0.3665], ["In", 0.7566, 0.5077, 0.3622], ["As", 0.1151, 0.125, 0.3169], ["As", 0.385, 0.375, 0.3169], ["As", 0.1151, 0.625, 0.3169], ["As", 0.385, 0.875, 0.3169], ["As", 0.6151, 0.125, 0.3169], ["As", 0.885, 0.375, 0.3169], ["As", 0.6151, 0.625, 0.3169], ["As", 0.885, 0.875, 0.3169], ["Ga", 0.0, 0.0, 0.2716], ["In", 0.25, 0.25, 0.2716], ["Ga", 0.0, 0.5, 0.2716], ["In", 0.25, 0.75, 0.2716], ["Ga", 0.5, 0.0, 0.2716], ["In", 0.75, 0.25, 0.2716], ["Ga", 0.5, 0.5, 0.2716], ["In", 0.75, 0.75, 0.2716], ["As", 0.1151, 0.375, 0.2264], ["As", 0.385, 0.125, 0.2264], ["As", 0.1151, 0.875, 0.2264], ["As", 0.385, 0.625, 0.2264], ["As", 0.6151, 0.375, 0.2264], ["As", 0.885, 0.125, 0.2264], ["As", 0.6151, 0.875, 0.2264], ["As", 0.885, 0.625, 0.2264], ["Ga", 0.0, 0.25, 0.1811], ["In", 0.25, 0.0, 0.1811], ["Ga", 0.0, 0.75, 0.1811], ["In", 0.25, 0.5, 0.1811], ["Ga", 0.5, 0.25, 0.1811], ["In", 0.75, 0.0, 0.1811], ["Ga", 0.5, 0.75, 0.1811], ["In", 0.75, 0.5, 0.1811], ["As", 0.1151, 0.125, 0.1358], ["As", 0.385, 0.375, 0.1358], ["As", 0.1151, 0.625, 0.1358], ["As", 0.385, 0.875, 0.1358], ["As", 0.6151, 0.125, 0.1358], ["As", 0.885, 0.375, 0.1358], ["As", 0.6151, 0.625, 0.1358], ["As", 0.885, 0.875, 0.1358], ["Ga", 0.9978, 0.0015, 0.0902], ["In", 0.2513, 0.2478, 0.0887], ["Ga", 0.9925, 0.5031, 0.0912], ["In", 0.246, 0.7548, 0.0896], ["Ga", 0.5016, 0.0019, 0.0889], ["In", 0.7476, 0.2534, 0.0887], ["Ga", 0.5016, 0.496, 0.0912], ["In", 0.7511, 0.7527, 0.0888], ["As", 0.1104, 0.3805, 0.0459], ["As", 0.3934, 0.1322, 0.0403], ["As", 0.1128, 0.8845, 0.0427], ["As", 0.3922, 0.6253, 0.0479], ["As", 0.6168, 0.3859, 0.0412], ["As", 0.8729, 0.1154, 0.0427], ["As", 0.6218, 0.884, 0.0419], ["As", 0.8774, 0.6207, 0.0418], ["Ga", 0.9781, 0.261, 0.0066], ["In", 0.2865, 0.9741, 0.0003], ["Ga", 0.0118, 0.7366, 0.0012], ["In", 0.2331, 0.5315, 0.0062], ["Ga", 0.5195, 0.2568, 0.9925], ["In", 0.722, 0.0254, 0.9877], ["Ga", 0.5071, 0.749, 0.0016], ["In", 0.714, 0.5348, 0.99], ["O", 0.9868, 0.0119, 0.6426], ["O", 0.8537, 0.6149, 0.598], ["O", 0.0969, 0.3927, 0.8146], ["Sc", 0.7568, 0.4651, 0.5056], ["O", 0.6851, 0.4737, 0.5623], ["O", 0.1526, 0.6961, 0.8866], ["O", 0.0106, 0.2002, 0.5711], ["Sc", 0.2729, 0.7088, 0.5654], ["O", 0.8156, 0.632, 0.5124], ["Sc", 0.8262, 0.7903, 0.9138], ["O", 0.3022, 0.0795, 0.5564], ["O", 0.0882, 0.0365, 0.488], ["O", 0.0033, 0.4624, 0.9005], ["Y", 0.145, 0.3576, 0.665], ["Sc", 0.223, 0.0789, 0.7943], ["Sc", 0.9771, 0.4963, 0.8419], ["O", 0.4982, 0.2879, 0.8417], ["O", 0.3207, 0.5042, 0.7695], ["Sc", 0.6892, 0.3884, 0.6169], ["O", 0.5258, 0.6474, 0.5658], ["O", 0.0978, 0.1308, 0.7545], ["Sc", 0.4818, 0.2043, 0.7909], ["Y", 0.0354, 0.7705, 0.8333], ["Sc", 0.88, 0.3858, 0.6896], ["Y", 0.8878, 0.1657, 0.6197], ["Y", 0.6278, 0.4411, 0.7208], ["O", 0.0434, 0.9384, 0.7193], ["Y", 0.8517, 0.6645, 0.7499], ["Sc", 0.2564, 0.1165, 0.9011], ["O", 0.7152, 0.31, 0.6804], ["O", 0.6756, 0.7658, 0.6206], ["O", 0.7654, 0.4632, 0.9377], ["O", 0.7947, 0.9954, 0.8139], ["O", 0.3842, 0.6307, 0.9105], ["Sc", 0.5453, 0.7197, 0.7797], ["O", 0.9085, 0.8183, 0.7837], ["O", 0.4761, 0.822, 0.6728], ["Y", 0.4861, 0.4606, 0.8134], ["Sc", 0.4462, 0.9869, 0.5662], ["Sc", 0.6994, 0.6567, 0.5635], ["O", 0.7152, 0.6795, 0.7934], ["O", 0.8609, 0.365, 0.6227], ["Sc", 0.7714, 0.826, 0.8241], ["Sc", 0.9662, 0.4854, 0.6058], ["O", 0.4726, 0.6505, 0.8272], ["O", 0.1485, 0.6763, 0.9808], ["Y", 0.2814, 0.7964, 0.9259], ["O", 0.9179, 0.8397, 0.5675], ["Sc", 0.8115, 0.6777, 0.6536], ["Sc", 0.2456, 0.4104, 0.5635], ["O", 0.5815, 0.0133, 0.7126], ["Y", 0.6108, 0.1493, 0.658], ["O", 0.1129, 0.9623, 0.5647], ["Sc", 0.1129, 0.0844, 0.6916], ["O", 0.8352, 0.4101, 0.8456], ["Sc", 0.2355, 0.9727, 0.5138], ["O", 0.8935, 0.6465, 0.8558], ["O", 0.3867, 0.8401, 0.5924], ["O", 0.4521, 0.0484, 0.633], ["Sc", 0.5507, 0.6505, 0.8997], ["O", 0.9472, 0.7173, 0.9491], ["O", 0.954, 0.7693, 0.6576], ["Sc", 0.4435, 0.934, 0.7417], ["Sc", 0.3115, 0.3461, 0.7368], ["O", 0.6102, 0.1494, 0.9662], ["Y", 0.1855, 0.8271, 0.7451], ["O", 0.1472, 0.4739, 0.6089], ["Sc", 0.6949, 0.0284, 0.7648], ["O", 0.7422, 0.9949, 0.6441], ["Sc", 0.2322, 0.3171, 0.8415], ["Sc", 0.7832, 0.0424, 0.8766], ["Sc", 0.8576, 0.352, 0.9112], ["O", 0.689, 0.7401, 0.8769], ["O", 0.5897, 0.8875, 0.788], ["O", 0.7824, 0.2798, 0.5125], ["O", 0.407, 0.4067, 0.4817], ["O", 0.9023, 0.9002, 0.48], ["O", 0.2924, 0.964, 0.7155], ["O", 0.3677, 0.832, 0.8679], ["O", 0.405, 0.0345, 0.7931], ["O", 0.4682, 0.3274, 0.9453], ["O", 0.1042, 0.6963, 0.5836], ["Sc", 0.3479, 0.4321, 0.9158], ["O", 0.1891, 0.6905, 0.8031], ["Sc", 0.6936, 0.1479, 0.543], ["O", 0.1214, 0.9306, 0.7996], ["O", 0.791, 0.5477, 0.6979], ["O", 0.8297, 0.055, 0.5587], ["O", 0.5279, 0.5914, 0.7388], ["O", 0.3919, 0.8348, 0.9786], ["O", 0.1914, 0.8169, 0.6485], ["Sc", 0.4709, 0.9579, 0.849], ["O", 0.3875, 0.7748, 0.7534], ["O", 0.9881, 0.5859, 0.7838], ["O", 0.4819, 0.2852, 0.6529], ["Sc", 0.4719, 0.511, 0.5336], ["O", 0.2385, 0.8019, 0.5144], ["O", 0.1809, 0.1408, 0.8473], ["O", 0.8365, 0.0267, 0.7316], ["O", 0.0031, 0.2347, 0.6743], ["O", 0.8959, 0.4217, 0.4689], ["O", 0.8758, 0.3553, 0.7502], ["O", 0.6236, 0.1174, 0.4844], ["O", 0.4829, 0.3384, 0.7516], ["O", 0.3446, 0.6252, 0.6265], ["O", 0.9371, 0.2689, 0.9555], ["Y", 0.1585, 0.6329, 0.6513], ["O", 0.007, 0.4984, 0.6681], ["Sc", 0.1453, 0.5401, 0.7675], ["O", 0.6922, 0.2208, 0.6005], ["O", 0.3188, 0.4641, 0.6858], ["Sc", 0.6392, 0.8808, 0.6734], ["Sc", 0.4878, 0.7149, 0.6205], ["Sc", 0.9581, 0.0147, 0.7765], ["Sc", 0.4273, 0.4494, 0.6368], ["Sc", 0.7814, 0.2943, 0.7999], ["O", 0.5801, 0.5076, 0.6481], ["O", 0.6722, 0.447, 0.7904], ["Sc", 0.8976, 0.9231, 0.6866], ["O", 0.7575, 0.2088, 0.8871], ["O", 0.5985, 0.6636, 0.9651], ["O", 0.1351, 0.3911, 0.734], ["O", 0.2282, 0.9807, 0.9398], ["O", 0.6973, 0.81, 0.5342], ["Sc", 0.3461, 0.1828, 0.6449], ["O", 0.2175, 0.0557, 0.6407], ["O", 0.4158, 0.9701, 0.5021], ["Sc", 0.05, 0.8574, 0.612], ["O", 0.5947, 0.5116, 0.8718], ["O", 0.0634, 0.6274, 0.4832], ["Y", 0.9906, 0.3144, 0.5158], ["Sc", 0.0262, 0.2841, 0.7689], ["O", 0.7821, 0.9491, 0.9349], ["O", 0.2146, 0.4863, 0.946], ["O", 0.6028, 0.5227, 0.4867], ["O", 0.2567, 0.2225, 0.6952], ["O", 0.1798, 0.3164, 0.5162], ["Sc", 0.328, 0.917, 0.6515], ["O", 0.1891, 0.6517, 0.7187], ["O", 0.6089, 0.0147, 0.5669], ["Sc", 0.1615, 0.1235, 0.5863], ["O", 0.8931, 0.8768, 0.8688], ["Sc", 0.31, 0.6571, 0.8477], ["O", 0.2387, 0.2715, 0.6094], ["Sc", 0.7431, 0.9108, 0.5803], ["Sc", 0.9643, 0.9744, 0.5325], ["Sc", 0.3643, 0.608, 0.7241], ["O", 0.3008, 0.2456, 0.7889], ["Sc", 0.0776, 0.5923, 0.9275], ["O", 0.9173, 0.1849, 0.801], ["Sc", 0.9749, 0.6558, 0.5386], ["O", 0.6531, 0.1833, 0.7813], ["O", 0.3025, 0.5662, 0.5363], ["Y", 0.5643, 0.1974, 0.8979], ["O", 0.2672, 0.2855, 0.9009], ["O", 0.3199, 0.4708, 0.8542], ["Sc", 0.7329, 0.5558, 0.8409], ["O", 0.9807, 0.4776, 0.545], ["O", 0.7636, 0.7957, 0.7015], ["O", 0.6188, 0.0214, 0.8707], ["O", 0.4107, 0.0821, 0.8843], ["O", 0.4149, 0.4076, 0.5771]]}, "structure_after_r2scan": {"lattice_angstrom": [[11.782, 0.0, 0.0], [0.0, 11.782, 0.0], [0.0, 0.0, 32.53]], "sites_fractional": [["Ga", 0.0023, 0.9702, 0.4445], ["In", 0.2724, 0.2981, 0.4607], ["Ga", 0.9876, 0.5197, 0.4448], ["In", 0.2133, 0.6973, 0.461], ["Ga", 0.5087, 0.0175, 0.4613], ["In", 0.7368, 0.219, 0.4514], ["Ga", 0.5055, 0.4716, 0.4452], ["In", 0.7667, 0.7744, 0.4746], ["As", 0.118, 0.3827, 0.4086], ["As", 0.3807, 0.136, 0.4146], ["As", 0.1282, 0.8506, 0.4056], ["As", 0.386, 0.6231, 0.4129], ["As", 0.6252, 0.3572, 0.4022], ["As", 0.894, 0.1197, 0.4076], ["As", 0.6159, 0.8724, 0.4182], ["As", 0.8674, 0.6508, 0.4079], ["Ga", 0.0041, 0.2536, 0.3629], ["In", 0.2538, 0.0028, 0.3654], ["Ga", 0.9966, 0.7474, 0.3608], ["In", 0.2544, 0.5038, 0.3627], ["Ga", 0.4933, 0.2428, 0.3618], ["In", 0.745, 0.9926, 0.3656], ["Ga", 0.5018, 0.7545, 0.3666], ["In", 0.7548, 0.5054, 0.3629], ["As", 0.1151, 0.125, 0.3169], ["As", 0.385, 0.375, 0.3169], ["As", 0.1151, 0.625, 0.3169], ["As", 0.385, 0.875, 0.3169], ["As", 0.6151, 0.125, 0.3169], ["As", 0.885, 0.375, 0.3169], ["As", 0.6151, 0.625, 0.3169], ["As", 0.885, 0.875, 0.3169], ["Ga", 0.0, 0.0, 0.2716], ["In", 0.25, 0.25, 0.2716], ["Ga", 0.0, 0.5, 0.2716], ["In", 0.25, 0.75, 0.2716], ["Ga", 0.5, 0.0, 0.2716], ["In", 0.75, 0.25, 0.2716], ["Ga", 0.5, 0.5, 0.2716], ["In", 0.75, 0.75, 0.2716], ["As", 0.1151, 0.375, 0.2264], ["As", 0.385, 0.125, 0.2264], ["As", 0.1151, 0.875, 0.2264], ["As", 0.385, 0.625, 0.2264], ["As", 0.6151, 0.375, 0.2264], ["As", 0.885, 0.125, 0.2264], ["As", 0.6151, 0.875, 0.2264], ["As", 0.885, 0.625, 0.2264], ["Ga", 0.0, 0.25, 0.1811], ["In", 0.25, 0.0, 0.1811], ["Ga", 0.0, 0.75, 0.1811], ["In", 0.25, 0.5, 0.1811], ["Ga", 0.5, 0.25, 0.1811], ["In", 0.75, 0.0, 0.1811], ["Ga", 0.5, 0.75, 0.1811], ["In", 0.75, 0.5, 0.1811], ["As", 0.1151, 0.125, 0.1358], ["As", 0.385, 0.375, 0.1358], ["As", 0.1151, 0.625, 0.1358], ["As", 0.385, 0.875, 0.1358], ["As", 0.6151, 0.125, 0.1358], ["As", 0.885, 0.375, 0.1358], ["As", 0.6151, 0.625, 0.1358], ["As", 0.885, 0.875, 0.1358], ["Ga", 0.9991, 0.0012, 0.0901], ["In", 0.2524, 0.2461, 0.0884], ["Ga", 0.9936, 0.501, 0.0908], ["In", 0.2477, 0.7533, 0.0895], ["Ga", 0.5023, 0.0012, 0.0883], ["In", 0.7482, 0.2533, 0.0886], ["Ga", 0.5026, 0.4954, 0.0912], ["In", 0.7521, 0.7513, 0.0889], ["As", 0.1102, 0.3774, 0.045], ["As", 0.3956, 0.1318, 0.0396], ["As", 0.1145, 0.8836, 0.0427], ["As", 0.3952, 0.6247, 0.0476], ["As", 0.6177, 0.3852, 0.0414], ["As", 0.8753, 0.1171, 0.0423], ["As", 0.625, 0.8838, 0.0416], ["As", 0.8773, 0.6175, 0.0421], ["Ga", 0.981, 0.2582, 0.0039], ["In", 0.2896, 0.9701, 0.0003], ["Ga", 0.014, 0.7339, 0.0024], ["In", 0.2364, 0.5276, 0.0066], ["Ga", 0.5229, 0.2572, 0.9916], ["In", 0.724, 0.0303, 0.9882], ["Ga", 0.5133, 0.7455, 0.001], ["In", 0.717, 0.5305, 0.9891], ["O", 0.9863, 0.9956, 0.6411], ["O", 0.8518, 0.6022, 0.5994], ["O", 0.1039, 0.3817, 0.8155], ["Sc", 0.7582, 0.4538, 0.5063], ["O", 0.6887, 0.4613, 0.5629], ["O", 0.1604, 0.6933, 0.889], ["O", 0.0076, 0.1785, 0.5688], ["Sc", 0.2702, 0.6982, 0.5656], ["O", 0.8166, 0.621, 0.5124], ["Sc", 0.8257, 0.7997, 0.9194], ["O", 0.3, 0.0683, 0.5572], ["O", 0.0885, 0.0282, 0.4884], ["O", 0.0023, 0.4676, 0.8999], ["Y", 0.1464, 0.3423, 0.6648], ["Sc", 0.2271, 0.0705, 0.7943], ["Sc", 0.9857, 0.4932, 0.8395], ["O", 0.496, 0.2825, 0.8408], ["O", 0.3228, 0.4889, 0.7691], ["Sc", 0.6942, 0.3758, 0.6172], ["O", 0.5284, 0.6335, 0.5664], ["O", 0.0983, 0.1177, 0.7549], ["Sc", 0.4846, 0.1938, 0.7908], ["Y", 0.0524, 0.7766, 0.8379], ["Sc", 0.8835, 0.3723, 0.691], ["Y", 0.887, 0.1509, 0.6195], ["Y", 0.6314, 0.4291, 0.7202], ["O", 0.0445, 0.9258, 0.7191], ["Y", 0.8596, 0.6558, 0.7498], ["Sc", 0.2599, 0.1116, 0.901], ["O", 0.7181, 0.2969, 0.6801], ["O", 0.6747, 0.7552, 0.6205], ["O", 0.7687, 0.4463, 0.9392], ["O", 0.7968, 0.9676, 0.814], ["O", 0.3923, 0.624, 0.9105], ["Sc", 0.5462, 0.7114, 0.7802], ["O", 0.9301, 0.8048, 0.7839], ["O", 0.4759, 0.8113, 0.6725], ["Y", 0.489, 0.453, 0.8114], ["Sc", 0.4447, 0.9764, 0.5662], ["Sc", 0.7007, 0.6446, 0.564], ["O", 0.717, 0.6715, 0.7927], ["O", 0.8657, 0.3507, 0.6232], ["Sc", 0.7941, 0.7979, 0.8284], ["Sc", 0.9672, 0.475, 0.6068], ["O", 0.4761, 0.643, 0.8284], ["O", 0.149, 0.6709, 0.9831], ["Y", 0.292, 0.7921, 0.9259], ["O", 0.9164, 0.8285, 0.5669], ["Sc", 0.8075, 0.6652, 0.6545], ["Sc", 0.2459, 0.3969, 0.5637], ["O", 0.5822, 0.0016, 0.7124], ["Y", 0.6109, 0.1388, 0.659], ["O", 0.1142, 0.9461, 0.5647], ["Sc", 0.1162, 0.0719, 0.6921], ["O", 0.8478, 0.399, 0.8439], ["Sc", 0.2342, 0.9619, 0.514], ["O", 0.8968, 0.6421, 0.8455], ["O", 0.3859, 0.828, 0.5914], ["O", 0.4529, 0.0355, 0.632], ["Sc", 0.5588, 0.6446, 0.8967], ["O", 0.9478, 0.7147, 0.9505], ["O", 0.9509, 0.7564, 0.6583], ["Sc", 0.4434, 0.922, 0.7415], ["Sc", 0.3154, 0.3314, 0.7356], ["O", 0.612, 0.1498, 0.9652], ["Y", 0.1845, 0.8139, 0.7455], ["O", 0.1482, 0.4606, 0.6088], ["Sc", 0.6942, 0.0086, 0.7662], ["O", 0.7424, 0.9846, 0.6439], ["Sc", 0.2416, 0.3089, 0.8413], ["Sc", 0.7846, 0.0382, 0.8733], ["Sc", 0.8648, 0.3466, 0.9091], ["O", 0.6986, 0.7429, 0.8803], ["O", 0.5754, 0.8805, 0.7867], ["O", 0.7825, 0.2692, 0.5124], ["O", 0.4053, 0.3994, 0.4806], ["O", 0.9018, 0.8947, 0.48], ["O", 0.2897, 0.9491, 0.715], ["O", 0.3726, 0.8251, 0.8675], ["O", 0.4039, 0.027, 0.7921], ["O", 0.473, 0.3278, 0.9447], ["O", 0.1008, 0.6801, 0.5834], ["Sc", 0.3515, 0.428, 0.9161], ["O", 0.1811, 0.6681, 0.8057], ["Sc", 0.6913, 0.1374, 0.5432], ["O", 0.1328, 0.9194, 0.8009], ["O", 0.7946, 0.5337, 0.6988], ["O", 0.8265, 0.0434, 0.5584], ["O", 0.5284, 0.5752, 0.7421], ["O", 0.398, 0.833, 0.9792], ["O", 0.1928, 0.8008, 0.6461], ["Sc", 0.4736, 0.9523, 0.8473], ["O", 0.3861, 0.7601, 0.7532], ["O", 0.9827, 0.5474, 0.7758], ["O", 0.4808, 0.2729, 0.6532], ["Sc", 0.4705, 0.5, 0.5342], ["O", 0.2384, 0.7904, 0.514], ["O", 0.1855, 0.1348, 0.8473], ["O", 0.8367, 0.0099, 0.7325], ["O", 0.0092, 0.2152, 0.6723], ["O", 0.8968, 0.411, 0.4686], ["O", 0.8777, 0.3257, 0.75], ["O", 0.6218, 0.1115, 0.4836], ["O", 0.4878, 0.3251, 0.7506], ["O", 0.3472, 0.6123, 0.6263], ["O", 0.9501, 0.2587, 0.9517], ["Y", 0.164, 0.6167, 0.6517], ["O", 0.0112, 0.4834, 0.6687], ["Sc", 0.1455, 0.5221, 0.7661], ["O", 0.6924, 0.2089, 0.6009], ["O", 0.3188, 0.453, 0.6852], ["Sc", 0.6389, 0.8704, 0.6729], ["Sc", 0.4869, 0.7064, 0.6198], ["Sc", 0.9594, 0.998, 0.7761], ["Sc", 0.4306, 0.4378, 0.637], ["Sc", 0.7856, 0.2731, 0.802], ["O", 0.5847, 0.4922, 0.6494], ["O", 0.6781, 0.4301, 0.7897], ["Sc", 0.8979, 0.9106, 0.6862], ["O", 0.7591, 0.206, 0.8816], ["O", 0.605, 0.6615, 0.9641], ["O", 0.1378, 0.3705, 0.734], ["O", 0.2343, 0.9747, 0.9396], ["O", 0.6965, 0.7976, 0.5338], ["Sc", 0.3468, 0.1695, 0.6429], ["O", 0.2185, 0.0415, 0.6408], ["O", 0.4134, 0.9638, 0.5014], ["Sc", 0.0471, 0.8408, 0.6118], ["O", 0.6052, 0.5055, 0.8693], ["O", 0.0639, 0.6172, 0.4829], ["Y", 0.9893, 0.3019, 0.5161], ["Sc", 0.029, 0.2694, 0.7717], ["O", 0.7837, 0.959, 0.9346], ["O", 0.2174, 0.484, 0.9461], ["O", 0.6027, 0.5114, 0.4878], ["O", 0.2606, 0.2073, 0.6944], ["O", 0.1778, 0.3084, 0.5153], ["Sc", 0.3264, 0.904, 0.6515], ["O", 0.191, 0.6388, 0.7191], ["O", 0.6078, 0.0027, 0.5657], ["Sc", 0.1586, 0.1074, 0.5872], ["O", 0.9057, 0.8661, 0.8726], ["Sc", 0.3127, 0.6443, 0.849], ["O", 0.2363, 0.2576, 0.6085], ["Sc", 0.7425, 0.8997, 0.5799], ["Sc", 0.9646, 0.9665, 0.5334], ["Sc", 0.3661, 0.5957, 0.725], ["O", 0.304, 0.2355, 0.7881], ["Sc", 0.0811, 0.5894, 0.9292], ["O", 0.9198, 0.1636, 0.8043], ["Sc", 0.9757, 0.6418, 0.5384], ["O", 0.6555, 0.1636, 0.7842], ["O", 0.3026, 0.5546, 0.5376], ["Y", 0.5666, 0.1928, 0.8962], ["O", 0.2717, 0.2802, 0.9014], ["O", 0.3259, 0.4649, 0.8543], ["Sc", 0.7397, 0.5345, 0.8354], ["O", 0.9779, 0.4649, 0.5456], ["O", 0.7614, 0.7843, 0.7016], ["O", 0.62, 0.0204, 0.8685], ["O", 0.4128, 0.0777, 0.8827], ["O", 0.4161, 0.3936, 0.5773]]}, "definitions": "The barrier for holes is the channel's valence edge less the insulator's, and that for electrons is the insulator's conduction edge less the channel's. By our own rule, the glass's valence edge passes over one filled level for every 20 anions, which in oxides usually puts it 0.2 to 0.7 eV under the highest, and with nitrogen can put it further. Its conduction edge passes over up to as many empty levels that are spread over fewer than ten atoms.", "run_times": ["r²SCAN and HSE06 on the channel's crystal in our DFT code (8 atoms): 279 s on 16 vCPUs (AMD EPYC).", "melt, quench and vibrations of the glass with PET-MAD, 6 runs (100 atoms): 1,062 to 2,041 s each on 4 vCPUs (AMD EPYC, Intel Xeon).", "r²SCAN relaxation of the glass in our DFT code, 6 runs (100 atoms): 71 to 405 s each on 16 vCPUs (AMD EPYC, Intel Xeon).", "levels of the glass in our DFT code, once with HSE06 and twice with dielectric-dependent PBE0, 6 runs (100 atoms): 217 to 459 s each on 16 vCPUs (AMD EPYC, Intel Xeon).", "melt and quench of the insulator on the channel with PET-MAD, 10 runs (250 atoms): 659 to 1,429 s each on 16 vCPUs (AMD EPYC, Intel Xeon).", "r²SCAN relaxation of the stack in our DFT code, 10 runs (250 atoms): 231 to 443 s each on 16 vCPUs (AMD EPYC, Intel Xeon)."]}